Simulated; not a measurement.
{"material": "amorphous SiO₂/largely crystalline HfO₂ with an oxide layer of 50% Al and 50% Sn", "family": "dipole layers between amorphous silica and largely crystalline hafnia", "design": {"dopant": "Al", "codopant": "Sn", "share": 50}, "added_cations_1e14_per_cm2": {"Al": 3.63, "Sn": 3.63}, "method": "Learned potentials made this structure. NEP89 quenched the two films, and PET-MAD relaxed them, and then, with every mass set to 25 u, melted the middle of the stack at 5000 K, held it at 3200 K for 4.5 ps, cooled it to 1400 K in 9 ps and then to 100 K, and relaxed it. r²SCAN at 500 eV (PAW, Γ point, dipole correction) then relaxed it for up to 12 steps, towards 0.12 eV/Å. Atoms tagged 0 stayed where the potentials put them, and those tagged 2 moved as one body. The undoped stacks' and crystalline oxides' values were calculated beforehand in the DFT code, with the same PAW files. A threshold shift is the vacuum step of a blank, which is the same stack with a layer of HfO₂, less this stack's.", "check_against_measurements": "This method missed its check: for six elements, differences between mean shifts were 0.32 V off, where 0.25 was allowed and predicting no change gives 0.44. That supports a large change's direction, and not its size. The other quantities are unchecked. Measured with Al alone, in other stacks: +40 mV for each 10¹⁴/cm² (Suarez-Segovia et al., IEEE Electron Device Letters), and +0.12 V for 0.56 nm of its oxide (Zheng et al., IEEE Transactions on Electron Devices, 2022). No measured shift was compared for Sn.", "limits": "There is no silicon channel, gate metal or fixed charge, and the layer was put at the interface by hand. The potentials have no explicit long-range electrostatics. PET-MAD's energies favour large dipoles more than r²SCAN's do, so it probably exaggerates differences between layers. The slab's free faces can set its gap. The melt's height is fixed by an assumed volume for each oxide, which the added thickness mostly repeats.", "note": "This is one small glass. Its step scatters from glass to glass by 0.6 to 1.2 V, depending on the layer, so only the mean of many is a prediction. A state's shares are as the DFT code divides it among the atoms, and another division would give other shares.", "zero_of_the_shifts": "The blank only adds HfO₂ to HfO₂, which should shift nothing, yet its vacuum step lies 0.26 ± 0.05 V from that of the stack with no layer, for an unknown cause. So the zero of these shifts is unsure by about that much, and those from the blank were mostly more negative than the measured ones.", "threshold_shift_of_all_cells_V": {"mean": 0.034, "standard_error": 0.079, "cells": 118, "mean_from_the_stack_with_no_layer": 0.298}, "r2SCAN": {"vacuum_step_hafnia_less_silica_eV": -2.38, "slab_gap_eV": 3.604, "highest_filled_state_shares": {"Si": 0.02, "O": 0.96, "Hf": 0.0, "Sn": 0.01, "Al": 0.0}, "lowest_empty_state_shares": {"Si": 0.04, "O": 0.54, "Hf": 0.08, "Sn": 0.32, "Al": 0.02}, "threshold_shift_V": 0.961, "largest_force_left_eV_per_angstrom": 0.035, "dopants": {"Al": {"effective_coordination_number": 4.04, "oxygen_bond_angstrom": 1.788, "share_of_its_oxygens_on_Si": 0.33, "share_of_its_oxygens_on_Hf": 0.53}, "Sn": {"effective_coordination_number": 5.24, "oxygen_bond_angstrom": 2.043, "share_of_its_oxygens_on_Si": 0.48, "share_of_its_oxygens_on_Hf": 0.52}}, "Si_O_Si_bridges": 39, "oxygens_on_one_Si": 18, "O_O_bonds": 0}, "structure_from_the_learned_potentials": {"cell_angstrom": [10.5, 10.5, 29.0], "elements": "Si O O Si Si Si Si O O Si Si O Si O O O O O O Si O O Si O O O O Si O Si O Si O O O O O O Si O O O Si O Si O Si Si O Si O Si Si O O Si O O O O O O O Si O Si O O O O O O O O O Hf Hf Hf O O O Hf O Hf O Hf O Hf Hf Hf O O O Hf O O Hf Hf O O Hf Hf O O O Hf O O Hf O O Hf O O O O O Hf Hf O O Hf O O Hf O O Hf Hf O O O O O O O O O O O Hf O O O Sn O O O Al O Sn Al O O O O Al Al O O Sn O O O Sn O", "tags": "0001100000110101011101100110010111110111010011111000110111100100101010101212122222122221221121121121212111221112112121221122122221112112112111221111111111111111111111", "positions_angstrom": [[0.76, 0.581, 5.98], [4.452, 4.374, 8.146], [8.65, 3.185, 6.869], [4.449, 2.637, 10.932], [9.929, 3.534, 10.474], [4.683, 7.5, 6.679], [5.706, 1.906, 6.072], [0.191, 9.733, 6.686], [2.17, 0.05, 5.327], [8.631, 1.666, 6.28], [2.601, 9.275, 11.736], [2.88, 8.211, 10.52], [9.533, 9.768, 7.829], [6.657, 2.274, 13.717], [4.379, 6.017, 6.066], [8.156, 0.126, 14.069], [1.183, 1.844, 6.905], [1.486, 10.357, 11.218], [5.984, 8.218, 11.351], [8.203, 9.985, 12.562], [5.341, 3.475, 5.808], [5.53, 10.044, 9.499], [6.338, 6.82, 10.66], [3.704, 10.429, 7.582], [3.813, 7.754, 8.035], [2.222, 8.629, 13.162], [0.59, 4.434, 11.256], [9.352, 4.511, 7.473], [2.787, 3.875, 6.169], [3.216, 10.429, 16.303], [4.206, 8.718, 5.689], [7.631, 1.458, 14.811], [10.21, 10.01, 9.293], [5.205, 4.968, 12.771], [8.399, 8.412, 12.588], [4.053, 2.064, 12.377], [7.197, 1.58, 5.53], [4.128, 10.018, 11.85], [3.166, 4.413, 9.202], [4.856, 6.388, 10.142], [8.646, 0.603, 7.522], [6.016, 3.002, 10.867], [1.56, 3.396, 7.116], [2.054, 3.38, 8.662], [3.53, 7.13, 9.515], [3.547, 3.947, 10.677], [0.822, 5.179, 12.662], [3.907, 5.26, 13.613], [10.19, 6.257, 13.055], [7.62, 7.162, 7.828], [9.89, 1.242, 5.287], [4.726, 0.668, 8.612], [5.586, 9.734, 11.097], [6.741, 5.056, 16.491], [8.622, 8.436, 7.825], [0.045, 0.41, 10.617], [7.248, 6.884, 9.348], [4.04, 1.58, 9.753], [3.583, 4.004, 14.56], [9.582, 4.357, 9.069], [0.354, 4.46, 6.837], [0.753, 4.008, 13.918], [4.675, 0.869, 5.352], [4.265, 4.461, 6.521], [0.036, 2.009, 10.243], [3.661, 10.243, 5.957], [2.515, 5.896, 9.269], [8.454, 5.859, 7.244], [2.382, 5.696, 12.929], [5.608, 1.663, 7.689], [8.69, 3.416, 11.487], [6.298, 7.531, 6.941], [7.657, 5.29, 19.554], [6.489, 1.591, 23.711], [0.179, 6.853, 18.23], [5.051, 1.59, 22.185], [4.948, 1.0, 13.724], [10.306, 5.086, 22.181], [6.163, 10.339, 21.898], [8.934, 5.084, 23.649], [3.637, 6.846, 21.706], [10.301, 1.59, 22.182], [9.721, 1.596, 19.96], [5.048, 8.592, 22.191], [3.635, 10.343, 21.703], [7.636, 10.339, 23.283], [8.895, 3.33, 21.698], [3.742, 6.914, 19.55], [7.639, 6.838, 23.284], [7.64, 3.335, 23.281], [9.868, 10.36, 17.944], [3.634, 0.986, 15.161], [3.678, 8.595, 23.663], [8.772, 3.489, 19.61], [1.845, 5.701, 15.992], [8.889, 6.84, 21.699], [3.498, 10.265, 19.582], [5.863, 1.533, 17.871], [1.237, 8.59, 23.71], [4.816, 5.02, 20.086], [2.386, 6.84, 23.288], [3.487, 3.468, 19.56], [6.172, 3.338, 21.89], [9.842, 3.343, 17.984], [6.996, 0.347, 18.882], [0.813, 4.913, 17.847], [0.922, 3.338, 21.89], [6.495, 5.086, 23.711], [0.767, 8.82, 17.874], [7.464, 7.159, 14.766], [10.147, 8.648, 19.998], [2.388, 3.338, 23.284], [2.555, 5.407, 18.891], [0.769, 8.284, 15.994], [0.915, 6.84, 21.897], [6.108, 8.872, 16.84], [0.913, 10.341, 21.897], [9.043, 6.869, 19.504], [2.384, 10.341, 23.287], [8.93, 8.59, 23.654], [4.102, 6.704, 14.473], [5.629, 8.119, 15.154], [3.679, 1.59, 23.659], [3.644, 3.336, 21.702], [0.64, 1.621, 18.028], [6.164, 6.841, 21.9], [1.242, 5.087, 23.71], [10.3, 8.591, 22.183], [5.055, 5.087, 22.186], [9.586, 5.391, 16.24], [5.55, 9.637, 14.043], [2.57, 8.435, 18.787], [8.886, 10.341, 21.696], [10.153, 5.055, 20.005], [4.52, 1.595, 19.928], [6.49, 8.589, 23.713], [1.664, 3.091, 18.998], [1.709, 0.453, 19.329], [1.237, 1.593, 23.712], [4.154, 0.27, 17.647], [8.708, 10.212, 19.607], [1.229, 3.172, 16.481], [3.683, 5.089, 23.655], [8.929, 1.585, 23.656], [6.951, 3.975, 12.31], [4.642, 3.375, 17.918], [5.331, 6.77, 18.324], [6.537, 1.25, 15.996], [7.999, 6.226, 16.213], [9.403, 0.187, 11.739], [9.495, 3.999, 14.9], [6.596, 8.072, 18.285], [7.285, 6.02, 11.733], [3.516, 8.877, 15.829], [4.76, 8.669, 20.094], [8.944, 2.22, 15.343], [8.386, 6.728, 13.139], [2.04, 4.082, 15.267], [7.59, 8.438, 19.708], [8.086, 4.83, 13.795], [2.205, 7.541, 14.9], [1.693, 0.166, 16.798], [6.757, 0.066, 11.863], [8.062, 7.193, 17.674], [6.109, 4.828, 18.313], [7.047, 2.986, 18.68]]}, "structure_after_r2SCAN": {"cell_angstrom": [10.5, 10.5, 29.0], "elements": "Si O O Si Si Si Si O O Si Si O Si O O O O O O Si O O Si O O O O Si O Si O Si O O O O O O Si O O O Si O Si O Si Si O Si O Si Si O O Si O O O O O O O Si O Si O O O O O O O O O Hf Hf Hf O O O Hf O Hf O Hf O Hf Hf Hf O O O Hf O O Hf Hf O O Hf Hf O O O Hf O O Hf O O Hf O O O O O Hf Hf O O Hf O O Hf O O Hf Hf O O O O O O O O O O O Hf O O O Sn O O O Al O Sn Al O O O O Al Al O O Sn O O O Sn O", "tags": "0001100000110101011101100110010111110111010011111000110111100100101010101212122222122221221121121121212111221112112121221122122221112112112111221111111111111111111111", "positions_angstrom": [[0.76, 0.581, 5.98], [4.452, 4.374, 8.146], [8.65, 3.185, 6.869], [4.504, 2.688, 10.879], [9.948, 3.539, 10.44], [4.683, 7.5, 6.679], [5.706, 1.906, 6.072], [0.191, 9.733, 6.686], [2.17, 0.05, 5.327], [8.631, 1.666, 6.28], [2.586, 9.312, 11.638], [2.865, 8.228, 10.457], [9.533, 9.768, 7.829], [6.706, 2.276, 13.564], [4.379, 6.017, 6.066], [8.092, 0.064, 13.997], [1.183, 1.844, 6.905], [1.497, 10.417, 11.149], [5.922, 8.195, 11.367], [8.205, 9.992, 12.461], [5.341, 3.475, 5.808], [5.515, 10.012, 9.464], [6.311, 6.817, 10.643], [3.704, 10.429, 7.582], [3.813, 7.754, 8.035], [2.165, 8.63, 13.03], [0.635, 4.474, 11.119], [9.352, 4.511, 7.473], [2.787, 3.875, 6.169], [2.955, 10.413, 16.023], [4.206, 8.718, 5.689], [7.55, 1.407, 14.693], [10.194, 10.003, 9.294], [5.224, 4.972, 12.767], [8.427, 8.427, 12.436], [4.129, 2.127, 12.329], [7.197, 1.58, 5.53], [4.099, 10.058, 11.767], [3.159, 4.423, 9.186], [4.836, 6.377, 10.126], [8.646, 0.603, 7.522], [6.062, 3.087, 10.798], [1.56, 3.396, 7.116], [2.054, 3.38, 8.662], [3.516, 7.122, 9.491], [3.561, 3.976, 10.661], [0.794, 5.21, 12.526], [3.89, 5.238, 13.554], [10.198, 6.321, 12.909], [7.62, 7.162, 7.828], [9.89, 1.242, 5.287], [4.726, 0.668, 8.612], [5.565, 9.718, 11.061], [6.498, 4.976, 16.178], [8.622, 8.436, 7.825], [0.048, 0.44, 10.578], [7.238, 6.912, 9.35], [4.07, 1.603, 9.743], [3.524, 3.977, 14.485], [9.582, 4.357, 9.069], [0.354, 4.46, 6.837], [0.697, 4.007, 13.706], [4.675, 0.869, 5.352], [4.265, 4.461, 6.521], [0.041, 2.024, 10.191], [3.661, 10.243, 5.957], [2.494, 5.899, 9.246], [8.454, 5.859, 7.244], [2.353, 5.718, 12.876], [5.608, 1.663, 7.689], [8.757, 3.446, 11.511], [6.298, 7.531, 6.941], [7.376, 5.252, 19.255], [6.171, 1.574, 23.406], [-0.066, 6.852, 18.004], [4.733, 1.573, 21.881], [4.919, 1.024, 13.68], [9.988, 5.069, 21.876], [5.845, 10.322, 21.594], [8.616, 5.068, 23.345], [3.319, 6.829, 21.401], [9.983, 1.573, 21.878], [9.452, 1.56, 19.663], [4.73, 8.575, 21.886], [3.317, 10.326, 21.398], [7.318, 10.322, 22.978], [8.577, 3.313, 21.393], [3.481, 6.883, 19.238], [7.321, 6.821, 22.979], [7.321, 3.318, 22.976], [9.535, 10.309, 17.61], [3.43, 0.993, 14.934], [3.36, 8.578, 23.358], [8.477, 3.446, 19.312], [1.715, 5.654, 15.853], [8.571, 6.823, 21.394], [3.174, 10.213, 19.286], [5.561, 1.499, 17.614], [0.919, 8.574, 23.406], [4.561, 5.009, 19.779], [2.068, 6.823, 22.983], [3.213, 3.449, 19.258], [5.854, 3.322, 21.585], [9.586, 3.308, 17.726], [6.703, 0.384, 18.668], [0.531, 4.927, 17.616], [0.604, 3.321, 21.586], [6.176, 5.069, 23.406], [0.508, 8.814, 17.599], [7.352, 7.152, 14.537], [9.842, 8.631, 19.719], [2.07, 3.321, 22.98], [2.247, 5.348, 18.729], [0.603, 8.209, 15.746], [0.597, 6.823, 21.592], [5.921, 8.934, 16.609], [0.595, 10.324, 21.592], [8.753, 6.841, 19.193], [2.066, 10.324, 22.982], [8.612, 8.573, 23.349], [4.024, 6.676, 14.415], [5.526, 8.104, 14.934], [3.361, 1.574, 23.355], [3.326, 3.32, 21.397], [0.31, 1.549, 17.686], [5.846, 6.824, 21.595], [0.924, 5.07, 23.406], [9.982, 8.574, 21.878], [4.737, 5.07, 21.882], [9.439, 5.341, 16.1], [5.469, 9.635, 13.868], [2.321, 8.372, 18.46], [8.567, 10.324, 21.392], [9.862, 5.018, 19.704], [4.211, 1.563, 19.635], [6.172, 8.572, 23.409], [1.464, 2.948, 18.585], [1.336, 0.249, 18.951], [0.919, 1.576, 23.407], [3.847, 0.259, 17.398], [8.42, 10.189, 19.3], [0.831, 3.167, 16.084], [3.365, 5.072, 23.351], [8.611, 1.568, 23.351], [6.991, 3.983, 12.294], [4.363, 3.356, 17.618], [5.053, 6.738, 17.978], [6.275, 1.218, 15.719], [7.817, 6.068, 15.887], [9.424, 0.252, 11.728], [9.555, 3.826, 14.867], [6.354, 8.0, 17.962], [7.286, 6.012, 11.698], [3.323, 8.874, 15.609], [4.456, 8.641, 19.802], [8.819, 2.111, 15.37], [8.409, 6.763, 13.008], [1.937, 4.068, 15.072], [7.308, 8.41, 19.38], [8.146, 4.798, 13.817], [2.077, 7.49, 14.691], [1.412, 0.175, 16.448], [6.777, 0.053, 11.752], [7.788, 7.077, 17.361], [5.841, 4.8, 17.989], [6.762, 2.964, 18.369]]}, "run_times": ["melt and quench of 2 cells with the learned potential PET-MAD, 64 runs (166 atoms): 2,218 to 4,771 s each on 4 vCPUs (AMD EPYC, Intel Xeon).", "r²SCAN relaxation, 128 runs (166 atoms): 93 to 1,556 s each on 16 vCPUs (AMD EPYC, Intel Xeon).", "HSE06 single point, 4 runs (166 atoms): 420 to 564 s each on 16 vCPUs (AMD EPYC)."]}